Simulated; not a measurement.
{"formula": "RbK2PdF6", "space_group": "P2_1/c", "property": "magnetic ground state among collinear orders", "method": {"name": "r²SCAN", "program": "dft", "known_error": "On insulators without a U in our tests, it told rightly whether a magnet has a net moment or is an antiferromagnet in 124 of 135, missed measured ordered moments by 0.4 μB on average, and gave an order to 9 of 22 that really have none. Its competing phases and elements may have used any of our builds. Put on one zero, their energies agreed within 0.13 meV per atom in nine of ten, but about one magnetic run in fifty ended in another state."}, "notes": ["The moments are spins alone, and a site's is that within a sphere whose radius is about 0.4 of its atom's shortest bond.", "A label such as F1 counts that element's sites, in the structure's order."], "caution": "Some of these results are doubtful; see the notes after them.", "values": {"magnetic_order": "ferromagnetic", "kind_of_order_is_decided_in_this_method": false, "net_moment_μB_per_formula_unit": 1.0, "magnetisation_T": 0.064, "site_moments_μB": {"Pd": 0.61, "F1": 0.12}, "list_of_orders": [{"order": "spins opposed in half of the Pd–Pd pairs at 6.21 Å, none at 6.25 Å and none at 6.34 Å", "energy_meV_per_magnetic_atom": -0.2}, {"order": "spins opposed in all of the Pd–Pd pairs at 6.21 Å, all at 6.25 Å and none at 6.34 Å", "energy_meV_per_magnetic_atom": -0.2}, {"order": "spins opposed in none of the Pd–Pd pairs at 6.21 Å, all at 6.25 Å and none at 6.34 Å", "energy_meV_per_magnetic_atom": -0.1}, {"order": "parallel spins", "energy_meV_per_magnetic_atom": 0}]}, "structure": {"cell": {"a": 6.254, "b": 6.344, "c": 10.679, "beta": 121.3}, "sites": [["Rb", "2a", 0, 0, 0], ["K", "4e", 0.2754, 0.0572, 0.7588], ["Pd", "2d", 0.5, 0, 0.5], ["F", "4e", 0.1591, 0.0558, 0.2879], ["F", "4e", 0.321, 0.6766, 0.0664], ["F", "4e", 0.4142, 0.246, 0.073]], "relaxed_in": "r²SCAN", "starting_structure": "a calculated one from the Alexandria database"}, "ground_state": {"method": "r²SCAN", "program": "dft", "energy_above_hull_meV_per_atom": 31}, "notes_on_the_results": {"notes": ["By their coarse meshes of k-points, the list's energies can be several meV off.", "The lowest orders that were compared lie within 1 meV per magnetic atom of each other, so in this method the crystal would order only below about 10 K, if at all, unless other pairs of spins couple more strongly.", "The magnetic order is undecided, since the lowest states are too close to rank with confidence. One of them has opposed spins and no net moment, and the values are for another.", "No state is clearly lower than this one, of those found from nine collinear starts. The list's distances and energies, per Pd, are from rougher runs with fewer k-points, on the structure relaxed from parallel spins. With the full k-points, and relaxed only where that promised a gain, the best other state lies 0.2 meV per Pd lower. That is so slight that parallel spins are shown by convention. In the rougher runs, an opposed order at −0.2 meV per Pd has a gap in r²SCAN that is 0.08 eV wider than parallel spins'. The list leaves out further states, from 0.0 up.", "Without a U, the gap in r²SCAN of a compound with moments on an open d shell can be several times too narrow."]}}